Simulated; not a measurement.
{"formula": "ThNI", "space_group": "P4/nmm", "property": "lattice thermal conductivity", "of": {"temperature_K": 600}, "method": {"name": "the phonons' Boltzmann equation with three-phonon, four-phonon and isotope scattering, and wave-like tunnelling between branches, on forces from r²SCAN+rVV10", "program": "Our DFT code, phono3py 4.13 and FourPhonon 1.3, with our own scripts for the force constants", "known_error": "In our test of r²SCAN+rVV10 near 300 K on 14 crystals of layers or chains, and none of molecules, it was typically a factor of 1.4 from the measured value, and mostly too high."}, "notes": ["The crystal is taken as perfectly ordered, and any mixing of its elements on one kind of site, as in a solid solution, would usually lower the conductivity, and greatly if their masses differ widely.", "The conductivity is a mean over directions, for the perfect lattice as it is at 0 K, whether or not that survives to this temperature.", "The force constants were fitted to the forces in 108 randomly displaced supercells, with Born charges found by perturbation theory in our DFT code with r²SCAN.", "Across weak bonds the value is the least sure: in three layered crystals, other random supercells moved it by 11 to 24%, and the ratio of the best direction to the worst by up to 37%.", "The strongest bonds set the cubic forces' share, which says little of a loosely held atom.", "The carriers' medians are weighted by the heat that each mode carries, and that of the free path needn't be the product of the other two. These medians follow whichever modes still carry the heat, so more scattering can raise them.", "The carriers' speed along a direction is only its part that way, and the figures that name no direction are of the mean.", "Branches are counted from the lowest at each wavevector.", "The phonons' mesh has 2,023 wavevectors, and a listed mode's share of the heat is that of all its equivalent wavevectors together. The modes nearest Γ also stand for the longer waves that the mesh misses, so their shares, and those of the lowest frequencies, depend on the mesh. The four-phonon rates are sampled at random, so the lifetime and share of a mode that is scattered mostly that way can be far off.", "Tunnelling between branches is in the conductivity, and is left out of the shares of the heat and of the medians.", "The grains' walls are taken to scatter every phonon. The values by axis within one grain include tunnelling.", "Wavevectors q are in the reciprocal axes of the conventional cell.", "The vibrations are calculated without spin–orbit coupling, which can shift them with such heavy atoms.", "The remaining notes are on the crystal's structure and ground state.", "The gap in r²SCAN+rVV10 is typically 20 to 30% too narrow, by our tests.", "With spin–orbit coupling a gap in r²SCAN+rVV10 is usually too narrow, so it needn't be nearer the real one than the gap without."], "caution": "Some of these results are doubtful; see the notes after them.", "values": {"conductivity_W_per_m_K": 4.0, "conductivity_by_axis_W_per_m_K": {"a": 5.8, "b": 5.8, "c": 0.53}, "isotopically_pure_conductivity_W_per_m_K": 4.0, "conductivity_in_100_nm_grains_W_per_m_K": 3.3, "conductivity_by_axis_within_one_100_nm_grain_W_per_m_K": {"a": 4.7, "b": 4.7, "c": 0.42}, "frequency_below_which_heat_is_carried_in_100_nm_grains_cm-1": {"50%": 73, "90%": 447}, "percent_of_heat_by_the_lowest_three_branches_in_100_nm_grains": 49, "lattice_thermal_diffusivity_mm2_per_s": 2.6, "isochoric_heat_capacity_MJ_per_m3_K": 1.53, "heat_carriers": {"median_free_path_nm": 12, "median_speed_km_per_s": 2.2, "median_lifetime_ps": 6.8, "percent_of_heat_capacity_that_carries_half_the_heat": 5.5}, "heat_carriers_along_the_best_direction": {"median_speed_km_per_s": 1.9, "median_lifetime_ps": 6.6, "percent_of_heat_capacity_that_carries_half_the_heat": 3.8}, "heat_carriers_along_the_worst_direction": {"median_speed_km_per_s": 0.8, "median_lifetime_ps": 8.5, "percent_of_heat_capacity_that_carries_half_the_heat": 0.59}, "frequency_below_which_heat_is_carried_cm-1": {"50%": 62, "90%": 430}, "percent_of_heat_by_frequency_cm-1": {"0 to 50": 39, "50 to 100": 30, "100 to 150": 6, "150 to 200": 2, "200 to 250": 0, "250 to 300": 0, "300 to 350": 0, "350 to 400": 8, "400 to 450": 7, "450 to 500": 3, "over 500": 4}, "percent_of_heat_by_branch": {"1": 17, "2": 19, "3": 21, "4": 4, "5": 3, "6": 2, "7 to 18": 34}, "modes_that_carry_the_most_heat": [{"branch": 3, "at": "q = (1/17, 0, 0)", "equivalent_wavevectors": 4, "frequency_cm-1": 20, "speed_km_per_s": 4.2, "lifetime_ps": 80, "percent_of_heat": 3.2}, {"branch": 3, "at": "q = (1/17, 0, 1/7)", "equivalent_wavevectors": 8, "frequency_cm-1": 22, "speed_km_per_s": 3.8, "lifetime_ps": 34, "percent_of_heat": 2.1}, {"branch": 2, "at": "q = (1/17, 1/17, 0)", "equivalent_wavevectors": 4, "frequency_cm-1": 18, "speed_km_per_s": 2.6, "lifetime_ps": 85, "percent_of_heat": 1.2}, {"branch": 2, "at": "q = (1/17, 0, 0)", "equivalent_wavevectors": 4, "frequency_cm-1": 14, "speed_km_per_s": 2.8, "lifetime_ps": 60, "percent_of_heat": 1.1}, {"branch": 2, "at": "q = (1/17, 1/17, 1/7)", "equivalent_wavevectors": 8, "frequency_cm-1": 19, "speed_km_per_s": 2.5, "lifetime_ps": 42, "percent_of_heat": 1.0}, {"branch": 2, "at": "q = (1/17, 0, 1/7)", "equivalent_wavevectors": 8, "frequency_cm-1": 16, "speed_km_per_s": 2.6, "lifetime_ps": 32, "percent_of_heat": 0.9}, {"branch": 3, "at": "q = (2/17, 0, 1/7)", "equivalent_wavevectors": 8, "frequency_cm-1": 40, "speed_km_per_s": 3.6, "lifetime_ps": 21, "percent_of_heat": 0.9}, {"branch": 3, "at": "q = (1/17, 1/17, 1/7)", "equivalent_wavevectors": 8, "frequency_cm-1": 30, "speed_km_per_s": 3.9, "lifetime_ps": 15, "percent_of_heat": 0.9}], "heat_capacity_weighted_anharmonic_linewidth_percent_of_frequency": 1.9, "cubic_forces_at_classical_thermal_displacements_percent_of_harmonic": 17, "four_phonon_percent_of_heat_carrying_phonons_scattering": 19, "tunnelling_percent_of_conductivity": 2}, "structure": {"origin_choice": 2, "cell": {"a": 4.108, "c": 9.268}, "sites": [["Th", "2c", 0.25, 0.25, 0.1227], ["N", "2a", 0.75, 0.25, 0], ["I", "2c", 0.25, 0.25, 0.6643]], "relaxed_in": "r²SCAN+rVV10", "starting_structure": "a calculated one from the Materials Project"}, "ground_state": {"method": "r²SCAN+rVV10", "program": "our DFT code", "energy_above_hull_meV_per_atom": 0, "magnetic_order": "none"}, "repeats": [{"of": "the phonons' Boltzmann equation", "report": ["Lattice thermal conductivity at 600 K: 4.08 W/(m K), as a mean over directions. phono3py solved the phonons' Boltzmann equation with three-phonon and isotope scattering, and FourPhonon's rates of four-phonon scattering. The force constants were fitted to the forces of VASP's r²SCAN+rVV10 in 108 randomly displaced supercells, with Born charges found by perturbation theory in our DFT code with r²SCAN. VASP repeated the displaced supercells, on our DFT code's structure, and its restoring forces differ by 1.3%. The whole fit was made again, to its forces alone.", "It is 5.85 in the plane of a and b, and 0.54 along c. Across weak bonds the value is the least sure: in three layered crystals, other random supercells moved it by 11 to 24%, and the ratio of the best direction to the worst by up to 37%.", "The heat capacity is 1.53 MJ/(m³ K). In displacements as large as classical thermal motion's, the cubic forces are 17% of the harmonic ones. The strongest bonds set that figure, which says little of a loosely held atom. Over all the modes, most of which carry little heat, the phonons' widths are on average 1.9% of their frequencies. Four-phonon collisions make 19% of the scattering of those that carry the heat.", "Half of the heat is carried by phonons below 62 cm⁻¹, and nine tenths below 432, in a spectrum that reaches 662 and whose widest gap runs from 194 to 349. Half is carried by free paths of over 13 nm, in modes that hold 5.5% of the heat capacity. Half is carried by phonons that are faster than 2.2 km/s, and half by those that live longer than 6.9 ps. These medians follow whichever modes still carry the heat, so more scattering can raise them. Those figures are of the mean over directions. In the worst one, half of the heat is carried by modes that hold 0.59% of the heat capacity, and the carriers' velocities have a median component that way of 0.80 km/s, and their lifetimes a median of 9.2 ps. In the best, those are 3.7%, 1.9 km/s and 6.8 ps.", "It would be 39% higher without four-phonon scattering, the same with one isotope of each element, and 6% lower by relaxation times, which treat every collision as resisting the flow. The rise without four-phonon scattering is more than those collisions' share suggests, partly since it rests on modes with little other scattering, which are sampled coarsely. Tunnelling between modes gives 2% of it, or 0.09 W/(m K), which is left out of the shares of the heat above. Our own correction for the longest sound waves, which phono3py's mesh samples poorly, gives 5% of it. In grains of 100 nm, whose walls scatter every phonon, it is 3.30 W/(m K), or 81% as much.", "Any Born charges are our DFT code's, and the same programs solved the Boltzmann equation for both."], "run_times": {"this_calculation": ["phono3py and FourPhonon, phonon Boltzmann transport with three-phonon scattering and randomly sampled four-phonon processes, after a fit of force constants to given forces (6 atoms, 2,023 three-phonon q-points): 4.0 min on 16 vCPUs (AMD EPYC)."]}}], "notes_on_the_results": {"notes": ["The conductivity would be 39% higher without four-phonon scattering, and 6% lower in the relaxation-time approximation. The rise without four-phonon scattering is more than those collisions' share suggests, partly since it rests on modes with little other scattering, which are sampled coarsely.", "Our own correction for the longest sound waves, which phono3py's mesh samples poorly, gives 5% of the conductivity.", "By the fitted force constants, the lowest optical mode at Γ is 63 cm⁻¹, moving the atoms mostly perpendicular to c, with 99% of its kinetic energy on I; and the lowest mode of the waves that double the cell, at Z, is 17 cm⁻¹, moving the atoms mostly perpendicular to c, with 72% of its kinetic energy on Th and 25% on I. Under 40 cm⁻¹ the fit can be off by tens of cm⁻¹, and can hide a weak instability. A mode can be low because its atoms are heavy, so these shares needn't show which atom is held most loosely.", "A separate calculation of its harmonic spectrum, by frozen waves, found no imaginary mode at its own wavevectors."]}, "run_times": {"this_property": ["Our DFT code, r²SCAN+rVV10 single point, 84 runs: from 11 s (18 atoms, 6 k-points) to 34 s (24 atoms, 12 k-points) on 4 vCPUs (AMD EPYC), summing to 30 min.", "Our DFT code, r²SCAN+rVV10 single point, 28 runs (30 atoms): from 7 s to 12 s (both of those: 2×2×2 k-mesh) on 16 vCPUs (AMD EPYC), summing to 4.7 min.", "Our DFT code, r²SCAN DFPT permittivity and Born charges with their ground state (6 atoms, 64 k-points, further k-points of its own for the field's response): 27 s on 4 vCPUs (AMD EPYC).", "phono3py and FourPhonon, phonon Boltzmann transport with three-phonon scattering and randomly sampled four-phonon processes, after a fit of force constants to given forces (6 atoms, 2,023 three-phonon q-points): 3.3 min on 16 vCPUs (AMD EPYC)."]}}